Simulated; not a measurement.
{"formula": "Hf2ZrCo2Pd2As4", "space_group": "Pm", "property": "magnetic ground state among collinear orders", "method": {"name": "r²SCAN", "program": "dft", "known_error": "On metals of V to Ni other than oxides and halides in our tests, it told rightly whether a magnet has a net moment or is an antiferromagnet in 82 of 96, made strong magnets' net moments 14% too large on average, and gave moments to 13 of 22 that have no magnetic order. Its competing phases and elements may have used any of our builds. Put on one zero, their energies agreed within 0.13 meV per atom in nine of ten, but about one magnetic run in fifty ended in another state."}, "notes": ["The moments are spins alone, and a site's is that within a sphere whose radius is about 0.4 of its atom's shortest bond.", "A label such as Hf2 counts that element's sites, in the structure's order.", "The values with spin–orbit coupling rest on a further run, with no atom moved and the spins started along c. All the others leave it out.", "r²SCAN puts the magnetic metals Cr, Fe and Co too low in energy beside many of their compounds, so one that has been made can seem unstable, most of all where that element is among its competing phases.", "Plain r²SCAN's moments in the antiferromagnetic metals that we tested were about right where the measured ones are large, but 1 to 2 μB too high where those are about 2 μB or less. Plain r²SCAN also gives moments, small or large, to many metals that have no magnetic order."], "caution": "Some of these results are doubtful; see the notes after them.", "values": {"magnetic_order": "antiferromagnetic", "kind_of_order_is_decided_in_this_method": false, "net_moment_μB_per_formula_unit": 0.0, "site_moments_μB": {"Hf2": [0.04, -0.04], "Co1": [0.82, -0.82], "Co2": [0.97, -0.97], "As1": [0.03, -0.03]}, "with_spin_orbit": {"sizes_of_spin_moments_μB": {"Co": {"from": 0.81, "to": 0.97}}}, "without_it_on_the_same_k_points": {"sizes_of_spin_moments_μB": {"Co": {"from": 0.82, "to": 0.97}}}, "list_of_orders": [{"order": "parallel spins", "energy_meV_per_magnetic_atom": 0}, {"order": "the ground state's order (spins opposed in none of the Co1–Co2 pairs at 2.71 Å, none of the Co2–Co2 pairs at 3.89 Å, none of the Co1–Co2 pairs at 5.24 Å and all at 6.96 Å)", "energy_meV_per_magnetic_atom": 0.7}, {"order": "spins opposed in none of the Co1–Co2 pairs at 2.71 Å, none of the Co2–Co2 pairs at 3.89 Å, all of the Co1–Co2 pairs at 5.24 Å and all at 6.96 Å", "energy_meV_per_magnetic_atom": 1.9}]}, "structure": {"cell": {"a": 6.495, "b": 3.898, "c": 7.332, "beta": 92.15}, "sites": [["Hf", "1a", 0, 0, 0], ["Hf", "1b", 0.4549, 0.5, 0.5256], ["Zr", "1a", 0.5106, 0, 0.1389], ["Co", "1a", 0.6081, 0, 0.7755], ["Co", "1b", 0.3486, 0.5, 0.8839], ["Pd", "1a", 0.1268, 0, 0.3935], ["Pd", "1b", 0.8242, 0.5, 0.2641], ["As", "1a", 0.2426, 0, 0.7198], ["As", "1a", 0.7379, 0, 0.4775], ["As", "1b", 0.2262, 0.5, 0.188], ["As", "1b", 0.7183, 0.5, 0.9156]], "relaxed_in": "r²SCAN", "starting_structure": "a calculated one from the Open Quantum Materials Database"}, "ground_state": {"method": "r²SCAN", "program": "dft", "energy_above_hull_meV_per_atom": 44}, "notes_on_the_results": {"notes": ["By their coarse meshes of k-points, the list's energies can be several meV off.", "The magnetic order is undecided, since the lowest states are too close to rank with confidence. One of them has a net moment of 1.5 μB per formula unit, and the values are for another. Spins are parallel out to 6.49 Å, and opposed in all of the Co1–Co2 pairs at 6.97 Å and in all of the Co1–Co1 pairs at 7.33 Å.", "This is the lowest state found from 14 collinear starts. The list's distances and energies, per Co, are from rougher runs with fewer k-points, on the structure relaxed from parallel spins. With the two compared states relaxed and with the full k-points, this state lies 0.5 meV per Co below parallel spins. The list leaves out further states, from +3.2 up."]}}